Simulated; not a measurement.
{"formula": "K3Cr2P3S12", "space_group": "P2_1/c", "property": "relaxed structure and ground state", "method": {"name": "RPBE", "program": "dft", "in_general": "The crystal is relaxed with density functional theory in a plane-wave PAW code, using RPBE, a GGA functional, with spin. DFT starts from a learned potential's guess (PET-MAD or PET-OMat) where that lies near the starting structure, and from the starting structure too where the guess goes far. A few collinear magnetic orders are tried wherever a moment survives, and the relaxation keeps the starting symmetry unless such an order lowers it. All this is at 0 K, for perfectly ordered crystals, without zero-point energy, spin–orbit coupling, a Hubbard U or long-range dispersion forces."}, "structure": {"cell": {"a": 10.493, "b": 13.344, "c": 19.88, "beta": 113.43}, "sites": [["K", "4e", 0.233, 0.1012, 0.2235], ["K", "4e", 0.2614, 0.0616, 0.5381], ["K", "4e", 0.2976, 0.0829, 0.8551], ["Cr", "4e", 0.2358, 0.7449, 0.8013], ["Cr", "4e", 0.2296, 0.7304, 0.6146], ["P", "4e", 0.016, 0.1821, 0.3452], ["P", "4e", 0.2376, 0.7355, 0.4588], ["P", "4e", 0.479, 0.6579, 0.7607], ["S", "4e", 0.0796, 0.6737, 0.6794], ["S", "4e", 0.065, 0.6305, 0.082], ["S", "4e", 0.0753, 0.615, 0.2571], ["S", "4e", 0.121, 0.6717, 0.8736], ["S", "4e", 0.1226, 0.644, 0.4972], ["S", "4e", 0.2244, 0.1827, 0.3854], ["S", "4e", 0.3125, 0.1612, 0.699], ["S", "4e", 0.3585, 0.6611, 0.4136], ["S", "4e", 0.3876, 0.5877, 0.6592], ["S", "4e", 0.3585, 0.6873, 0.0533], ["S", "4e", 0.3825, 0.6987, 0.236], ["S", "4e", 0.398, 0.6026, 0.8328]], "relaxed_in": "RPBE", "starting_structure": "a measured one from the Crystallography Open Database", "before_relaxation": {"space_group": "P2_1/c", "cell": {"a": 9.733, "b": 12.061, "c": 19.311, "beta": 112.65}, "sites": [["K", "4e", 0.2, 0.1284, 0.203], ["K", "4e", 0.279, 0.0841, 0.551], ["K", "4e", 0.29, 0.1001, 0.886], ["Cr", "4e", 0.218, 0.7272, 0.781], ["Cr", "4e", 0.2227, 0.7207, 0.6046], ["P", "4e", 0.027, 0.1618, 0.354], ["P", "4e", 0.244, 0.7408, 0.462], ["P", "4e", 0.487, 0.6349, 0.746], ["S", "4e", 0.064, 0.6675, 0.665], ["S", "4e", 0.071, 0.628, 0.067], ["S", "4e", 0.091, 0.607, 0.253], ["S", "4e", 0.103, 0.668, 0.876], ["S", "4e", 0.115, 0.609, 0.474], ["S", "4e", 0.247, 0.1703, 0.387], ["S", "4e", 0.286, 0.123, 0.722], ["S", "4e", 0.358, 0.684, 0.399], ["S", "4e", 0.381, 0.56, 0.64], ["S", "4e", 0.383, 0.679, 0.062], ["S", "4e", 0.395, 0.703, 0.233], ["S", "4e", 0.411, 0.582, 0.832]]}}, "values": {"volume_Å3_per_atom": 31.93, "density_g_per_cm3": 1.82, "formation_energy_eV_per_atom": -0.722, "band_gap_eV": 1.69, "least_direct_gap_eV": 1.69, "magnetic_order": "antiferromagnetic", "net_spin_moment_μB_per_formula_unit": 0.0, "largest_atomic_spin_moment_μB": 2.69}, "measured": ["The calculation began from the structure of COD 1525826 (Coste et al., Journal of Solid State Chemistry 162, 195, 2001)."], "notes_on_the_results": {"notes": ["Relaxed K₃Cr₂P₃S₁₂: space group P2_1/c, 80 atoms in the primitive cell, 31.93 Å³ per atom, 1.82 g/cm³", "Neighbours: K1 has 7 S (5 at 3.36 to 3.50 and 2 at 3.96 to 4.00 Å) [2 more S at 4.53 to 4.58 Å]. K2 has 6 S at 3.30 to 3.61 Å [1 more S at 4.33 Å]. K3 has 6 S at 3.33 to 3.93 Å [1 more S at 4.53 Å]. Cr1 and Cr2 have 6 S at 2.42 to 2.51 Å [CrS₆ octahedron, angles 81 to 102°]. P1, P2 and P3 have 4 S at 2.01 to 2.14 Å. S1 has 1 P at 2.14 Å, 2 Cr at 2.51 Å and 2 K at 3.93 and 3.96 Å. S2, S3, S9 and S12 have 1 P at 2.07 to 2.08 Å, 1 Cr at 2.43 to 2.46 Å (P–S–Cr 89 to 90°) and 2 K at 3.41 to 3.61 Å. S4 and S5 have 1 P at 2.06 Å and 1 Cr at 2.42 to 2.44 Å (P–S–Cr 88°). S6 and S7 have 1 P at 2.01 Å and 3 K at 3.30 to 3.43 Å. S8 and S10 have 1 P at 2.07 to 2.08 Å, 1 Cr at 2.42 to 2.44 Å (P–S–Cr 88°) and 1 K at 3.43 to 3.45 Å. S11 has 1 P at 2.13 Å, 2 Cr at 2.49 Å and 1 K at 4.00 Å. The shortest Cr–Cr distance is 3.69 Å and K–P 4.01 Å.", "DFT ends in this structure both from the starting structure and from a learned potential's guess.", "Formation energy: −0.722 eV per atom, from bcc K (space group Im-3m), antiferromagnetic bcc Cr (space group Im-3m), black P (space group Cmce; measured enthalpies usually start from red P or else from white P, which lies higher) and orthorhombic S₈ (space group Fddd).", "Magnetism: antiferromagnetic, with no net moment. Spins are parallel out to 3.69 Å, and opposed in all of the Cr1–Cr2 pairs at 6.26 Å and in all of the Cr2–Cr2 pairs at 8.02 Å. The spins form (1 1 −1) layers 1.5 to 2.8 Å apart, two up and two down. The moments within atomic spheres, whose radii are about 0.4 of each atom's shortest bond and so grow with it, are Cr1 ±2.69, Cr2 ±2.69, S1 ±0.04, S11 ±0.04 μB.", "This is the lowest state found from 49 collinear starts. On the structure relaxed from parallel spins, rougher runs with fewer k-points give the states these energies in meV per Cr, by the share of pairs that are opposed: none of Cr1–Cr2 at 3.69 Å, all at 6.26 Å, none of Cr2–Cr2 at 8.02 Å and none of Cr1–Cr2 at 8.29 Å, −5.0; this order (none of Cr1–Cr2 at 3.69 Å, all at 6.26 Å, all of Cr2–Cr2 at 8.02 Å and none of Cr1–Cr2 at 8.29 Å), −5.0; none of Cr1–Cr2 at 3.69 Å, all at 6.26 Å, all of Cr2–Cr2 at 8.02 Å and all of Cr1–Cr2 at 8.29 Å, −5.0; parallel, 0; all of Cr1–Cr2 at 3.69 Å, all at 6.26 Å, none of Cr2–Cr2 at 8.02 Å and none of Cr1–Cr2 at 8.29 Å, +5.4. With the full k-points, and relaxed only where that promised a gain, this state lies 4.5 meV per Cr below parallel spins. Relaxing this order promised next to no gain, so its structure is the one to which the parallel start relaxed. The list leaves out further states, from −5.0 up.", "Band gap (RPBE): 1.69 eV, direct, at Γ. The valence bands are as high at the zone-boundary point k = (0.5, 0, −0.5), to within 0.01 eV. Here k is in the reciprocal axes of the conventional cell."]}, "run_times": {"this_calculation": ["The learned potential PET-OMat, first guess at the structure, which DFT may not use (80 atoms): 22 s on 4 vCPUs (AMD EPYC).", "RPBE single point, 54 runs: from 11 s (80 atoms, 4 k-points, light settings) to 1.9 min (80 atoms, 16 k-points, spin-polarised) on 16 vCPUs (AMD EPYC), summing to 29 min.", "RPBE relaxation, 3 runs (80 atoms, spin-polarised): from 26 s (4 k-points, 2 steps) to 94 s (6 k-points, 8 steps) on 16 vCPUs (AMD EPYC), summing to 3.2 min.", "RPBE single point with band energies, 2 runs (80 atoms, 16 k-points, spin-polarised): 3.5 min (bands at 25 k-points) and 6.9 min (bands at 22 k-points) on 16 vCPUs (AMD EPYC).", "Together these used 11 vCPU-hours."]}}